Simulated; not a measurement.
{"material": "amorphous InTaO₄ on monolayer MoS₂", "family": "amorphous insulators on monolayer channels", "design": {"channel": "MoS2", "host": "In", "guest": "Ta", "share": 0.5, "nitrogen": 0}, "what": "one periodic stack of amorphous InTaO₄ and monolayer MoS₂, with two interfaces", "formula": "In19Mo12Ta19H8O80S24", "method": "A stack is periodic, with one perfect trigonal prismatic sheet of 12 formula units between the two faces of a film of the insulator. The film was melted and quenched alone by the learned potential PET-MAD, with every mass set to 25 u, and four hydrogens on each face, which extra anions balance (two H₂O in an oxide). Restraints kept it within 21 Å, the anions apart, and each hydrogen on an anion near its face. That potential, with D3's dispersion, laid the sheet on the film and set the stack's height. Then r²SCAN+rVV10 relaxed its atoms for up to about eight steps at Γ, and r²SCAN at one other k-point lined up the sheet and the film's middle by the potentials at their atoms. The insulator's edges are medians over 6 cells of the glass alone, which PET-MAD quenched and r²SCAN relaxed. They are from PBE0 with 1/ε∞ of exact exchange, in one snapshot of PET-MAD's zero-point and 300 K vibrations. The sheet is cut from the 2H crystal, as r²SCAN+rVV10 relaxes that. Its edges are the free sheet's in HSE06, each moved as spin–orbit coupling moves r²SCAN's. The code is our DFT code, but for the crystal, the spin–orbit shifts and the glass's ε∞, which are VASP's.", "check_against_measurements": {"summary": "This method failed its check, against 20 barriers for holes by photoemission on MoS₂ and WS₂ of one or more layers. A change of insulator was 1.31 eV off (root mean square), where 0.5 was allowed and predicting no change gives 1.28. The values were 1.0 eV off, and the worst, one each of TiO₂ and ZnO, 2.5 eV. Three changes of channel on silica were 0.95 eV off, against 0.57. Six conduction edges by internal photoemission were from 0.4 eV too low to 1.4 eV too high. These figures are from before hydrogen was tethered to the anions in the melt. The channel's gap, which the barrier for electrons subtracts, is unchecked, as are the density, the permittivity and the bonds.", "properties": {}}, "caveats": ["The barriers rest on the dipoles of the film's faces, which the potential and the assumed amount of hydrogen set, and the standard errors leave that out. The potential feels no long-range field, and nothing keeps a film unpolarised. So a stack's barriers are for the film's middle, between faces whose own can differ by 2 eV. An insulator that is grown on a sheet may meet it quite differently, and its screening of the sheet's gap isn't included.", "A stack has a gap if r²SCAN gives it over 0.3 eV at its one k-point. The others are averaged in, and the mean is unsound if they are the majority.", "By our own rule, a cell is partly crystallised if its cations' strongest Bragg peak is over half a perfect crystal's. Glassy ones have 0.15 to 0.4 of it, and some lie between.", "The hybrid's gaps of these glasses can miss those of real films by about 2 eV either way. Silica's is 9.9 eV against a measured 8.9 (Afanas'ev and Stesmans, 2000).", "The quick quench leaves defects in some films, such as molecules of water, or silicon with under four anions."], "this_stack": {"electron_barrier_ev": 1.031, "hole_barrier_ev": 1.595, "r2scan_gap_at_one_k_point_ev": 2.132}, "mean_of_all_stacks": {"electron_barrier_ev": 0.655, "hole_barrier_ev": 1.969, "percent_with_a_gap": 100.0}, "partly_crystallised": false, "strongest_bragg_peak_of_the_cations": 0.253, "closest_pair_across_without_hydrogen": {"atoms": "S–O", "angstrom": 2.92}, "hydrogens_on_no_anion": 0, "oxygens_with_two_or_more_hydrogens": 1, "quench_ps": 15.6, "structure_from_learned_potential": {"lattice_angstrom": [[11.0, 0.0, 0.0], [-5.5, 9.526, 0.0], [0.0, 0.0, 26.709]], "sites_fractional": [["Mo", 0.1788, 0.6783, 0.0649], ["S", 0.8468, 0.3451, 0.0067], ["S", 0.8445, 0.3455, 0.1229], ["Mo", 0.346, 0.0113, 0.0644], ["S", 0.0133, 0.6787, 0.0065], ["S", 0.0121, 0.6783, 0.1229], ["Mo", 0.18, 0.1779, 0.0649], ["S", 0.847, 0.8462, 0.0066], ["S", 0.846, 0.8441, 0.1228], ["Mo", 0.3459, 0.5116, 0.0642], ["S", 0.0122, 0.179, 0.0081], ["S", 0.0128, 0.1782, 0.1233], ["Mo", 0.5123, 0.8449, 0.0645], ["S", 0.1778, 0.5117, 0.007], ["S", 0.1805, 0.5126, 0.1232], ["Mo", 0.5141, 0.3446, 0.0632], ["S", 0.179, 0.0114, 0.0065], ["S", 0.18, 0.0115, 0.1228], ["Mo", 0.6796, 0.6782, 0.0642], ["S", 0.3449, 0.3443, 0.0058], ["S", 0.3503, 0.346, 0.1212], ["Mo", 0.8453, 0.0112, 0.0652], ["S", 0.5124, 0.6784, 0.0061], ["S", 0.5126, 0.6778, 0.1225], ["Mo", 0.679, 0.1784, 0.0643], ["S", 0.3452, 0.8442, 0.0065], ["S", 0.3459, 0.8455, 0.1228], ["Mo", 0.8465, 0.5121, 0.0644], ["S", 0.5126, 0.1764, 0.0057], ["S", 0.5125, 0.1787, 0.1222], ["Mo", 0.013, 0.8447, 0.0646], ["S", 0.6811, 0.5128, 0.0056], ["S", 0.6792, 0.5114, 0.1221], ["Mo", 0.0124, 0.3457, 0.0656], ["S", 0.6798, 0.0117, 0.0065], ["S", 0.6783, 0.0126, 0.1228], ["O", 0.2766, 0.7466, 0.4902], ["O", 0.1273, 0.7423, 0.4221], ["O", 0.9402, 0.7808, 0.6082], ["O", 0.9164, 0.3665, 0.4864], ["O", 0.4533, 0.5883, 0.2567], ["In", 0.8624, 0.34, 0.5638], ["In", 0.93, 0.4579, 0.7939], ["O", 0.8008, 0.9591, 0.8276], ["Ta", 0.5968, 0.1138, 0.7393], ["In", 0.5981, 0.8305, 0.8045], ["Ta", 0.7283, 0.3422, 0.4519], ["O", 0.1882, 0.5295, 0.4435], ["Ta", 0.6615, 0.0083, 0.6408], ["O", 0.7485, 0.6077, 0.6831], ["Ta", 0.1727, 0.4205, 0.3739], ["O", 0.2884, 0.3663, 0.5871], ["O", 0.4318, 0.8516, 0.4127], ["Ta", 0.913, 0.2994, 0.6865], ["O", 0.8037, 0.4792, 0.5958], ["O", 0.7581, 0.093, 0.7083], ["O", 0.9167, 0.9069, 0.5245], ["O", 0.1018, 0.0539, 0.5868], ["O", 0.4626, 0.2403, 0.6164], ["O", 0.0808, 0.1872, 0.79], ["Ta", 0.397, 0.6799, 0.4502], ["O", 0.2731, 0.3402, 0.4069], ["In", 0.1935, 0.3338, 0.7335], ["O", 0.6085, 0.3956, 0.4258], ["O", 0.7983, 0.0809, 0.5191], ["Ta", 0.068, 0.5827, 0.4823], ["O", 0.1723, 0.9629, 0.4892], ["Ta", 0.8007, 0.8545, 0.3697], ["O", 0.8219, 0.9606, 0.4288], ["Ta", 0.9414, 0.1427, 0.8348], ["O", 0.4384, 0.7234, 0.8544], ["O", 0.3388, 0.6444, 0.5929], ["O", 0.6931, 0.6358, 0.5414], ["O", 0.704, 0.1843, 0.4155], ["O", 0.827, 0.5023, 0.3251], ["In", 0.6461, 0.4227, 0.7351], ["O", 0.4398, 0.826, 0.2913], ["O", 0.0983, 0.7876, 0.3233], ["O", 0.1192, 0.5949, 0.8299], ["Ta", 0.37, 0.3887, 0.2673], ["O", 0.9, 0.5188, 0.4302], ["O", 0.2339, 0.1903, 0.6843], ["In", 0.2424, 0.1972, 0.4645], ["O", 0.5787, 0.8202, 0.6577], ["O", 0.0235, 0.2783, 0.5797], ["O", 0.2712, 0.1552, 0.281], ["O", 0.0151, 0.8536, 0.8131], ["O", 0.879, 0.2698, 0.8324], ["In", 0.2805, 0.7515, 0.3413], ["O", 0.6715, 0.2915, 0.5186], ["O", 0.5461, 0.9772, 0.7873], ["O", 0.5185, 0.2199, 0.7607], ["O", 0.4392, 0.0379, 0.4805], ["O", 0.2294, 0.4382, 0.894], ["O", 0.2915, 0.4758, 0.6707], ["O", 0.5576, 0.0115, 0.583], ["O", 0.3755, 0.6097, 0.378], ["Ta", 0.5759, 0.7702, 0.2831], ["O", 0.8096, 0.5539, 0.784], ["In", 0.6323, 0.3751, 0.2998], ["O", 0.6085, 0.1728, 0.3036], ["O", 0.0993, 0.5241, 0.5474], ["O", 0.6808, 0.9278, 0.3367], ["O", 0.5278, 0.7933, 0.5038], ["In", 0.498, 0.4959, 0.4004], ["Ta", 0.1855, 0.4689, 0.6044], ["O", 0.0327, 0.4012, 0.7426], ["In", 0.8926, 0.1692, 0.4483], ["O", 0.4168, 0.5263, 0.4762], ["O", 0.6343, 0.7101, 0.7554], ["O", 0.7706, 0.3201, 0.7294], ["Ta", 0.3763, 0.3272, 0.6451], ["O", 0.5171, 0.3698, 0.238], ["O", 0.2303, 0.3167, 0.2147], ["In", 0.5724, 0.0253, 0.3633], ["O", 0.4058, 0.2713, 0.5138], ["In", 0.4657, 0.1382, 0.5509], ["O", 0.8333, 0.0061, 0.6153], ["In", 0.7216, 0.8052, 0.491], ["In", 0.481, 0.4732, 0.5402], ["In", 0.1708, 0.0054, 0.3365], ["O", 0.7774, 0.2255, 0.6288], ["Ta", 0.7652, 0.615, 0.6087], ["In", 0.517, 0.6278, 0.6872], ["In", 0.0218, 0.0252, 0.6606], ["O", 0.0191, 0.2117, 0.6816], ["O", 0.9959, 0.9172, 0.7222], ["O", 0.0349, 0.4592, 0.645], ["Ta", 0.966, 0.6358, 0.3659], ["O", 0.5119, 0.0288, 0.6803], ["O", 0.2446, 0.0687, 0.4084], ["O", 0.9664, 0.9724, 0.3369], ["O", 0.9944, 0.2763, 0.3861], ["O", 0.4749, 0.4012, 0.3314], ["O", 0.4688, 0.4205, 0.7091], ["O", 0.2218, 0.386, 0.3104], ["O", 0.2636, 0.9182, 0.5744], ["O", 0.5475, 0.5271, 0.619], ["O", 0.0114, 0.6968, 0.5194], ["O", 0.6868, 0.8688, 0.2275], ["O", 0.3085, 0.495, 0.785], ["O", 0.0291, 0.1608, 0.8988], ["In", 0.3934, 0.8258, 0.5564], ["Ta", 0.2926, 0.9314, 0.4376], ["Ta", 0.2692, 0.5638, 0.8409], ["O", 0.0645, 0.1828, 0.4917], ["O", 0.3524, 0.9695, 0.3605], ["In", 0.8411, 0.7415, 0.7496], ["O", 0.6217, 0.7097, 0.4218], ["O", 0.6778, 0.7045, 0.3205], ["O", 0.8751, 0.7325, 0.3881], ["O", 0.1058, 0.5571, 0.3507], ["Ta", 0.9535, 0.0921, 0.5524], ["Ta", 0.0828, 0.8794, 0.5508], ["H", 0.1391, 0.3034, 0.2226], ["H", 0.7791, 0.9499, 0.2288], ["H", 0.5386, 0.117, 0.2789], ["H", 0.227, 0.1187, 0.2491], ["H", 0.0436, 0.0906, 0.9146], ["H", 0.1673, 0.3394, 0.9019], ["H", 0.0697, 0.8085, 0.8195], ["H", 0.0658, 0.9254, 0.7873]]}, "structure_after_r2scan": {"lattice_angstrom": [[11.0, 0.0, 0.0], [-5.5, 9.526, 0.0], [0.0, 0.0, 26.709]], "sites_fractional": [["Mo", 0.2321, 0.7502, 0.0642], ["S", 0.8987, 0.4174, 0.0054], ["S", 0.8979, 0.4169, 0.1224], ["Mo", 0.3986, 0.0833, 0.064], ["S", 0.0658, 0.7507, 0.0058], ["S", 0.0651, 0.7501, 0.1226], ["Mo", 0.2325, 0.2506, 0.0643], ["S", 0.8992, 0.9173, 0.0054], ["S", 0.8976, 0.9166, 0.1222], ["Mo", 0.3983, 0.583, 0.0634], ["S", 0.0662, 0.2516, 0.0063], ["S", 0.0635, 0.2496, 0.1218], ["Mo", 0.5651, 0.9166, 0.0637], ["S", 0.2315, 0.5842, 0.0054], ["S", 0.2324, 0.5831, 0.1226], ["Mo", 0.5655, 0.417, 0.0636], ["S", 0.2317, 0.0836, 0.0057], ["S", 0.2324, 0.0837, 0.1228], ["Mo", 0.7314, 0.7496, 0.0636], ["S", 0.3982, 0.4161, 0.005], ["S", 0.4004, 0.418, 0.1219], ["Mo", 0.8978, 0.0836, 0.0637], ["S", 0.5649, 0.7498, 0.005], ["S", 0.5641, 0.7488, 0.1217], ["Mo", 0.7319, 0.25, 0.0637], ["S", 0.3981, 0.9166, 0.0055], ["S", 0.3992, 0.9168, 0.1226], ["Mo", 0.8984, 0.5838, 0.064], ["S", 0.5649, 0.2495, 0.0054], ["S", 0.5657, 0.2505, 0.1222], ["Mo", 0.0655, 0.9171, 0.0642], ["S", 0.7322, 0.5835, 0.0052], ["S", 0.7313, 0.5834, 0.1224], ["Mo", 0.0651, 0.4177, 0.064], ["S", 0.7316, 0.0834, 0.0051], ["S", 0.7314, 0.0833, 0.1223], ["O", 0.261, 0.7251, 0.4908], ["O", 0.1143, 0.721, 0.423], ["O", 0.9259, 0.7608, 0.6091], ["O", 0.9018, 0.3445, 0.4874], ["O", 0.4436, 0.5794, 0.2584], ["In", 0.8495, 0.3273, 0.5655], ["In", 0.9095, 0.4354, 0.795], ["O", 0.7791, 0.9371, 0.8262], ["Ta", 0.5757, 0.0887, 0.7385], ["In", 0.5737, 0.8055, 0.8059], ["Ta", 0.7153, 0.32, 0.4519], ["O", 0.174, 0.5074, 0.4446], ["Ta", 0.6445, 0.9866, 0.6401], ["O", 0.7288, 0.5889, 0.6837], ["Ta", 0.1632, 0.4004, 0.3736], ["O", 0.2684, 0.3419, 0.5877], ["O", 0.4158, 0.8293, 0.4121], ["Ta", 0.8937, 0.278, 0.6872], ["O", 0.7844, 0.4606, 0.597], ["O", 0.738, 0.0703, 0.708], ["O", 0.9077, 0.8863, 0.524], ["O", 0.0858, 0.0325, 0.5877], ["O", 0.4441, 0.2166, 0.617], ["O", 0.0611, 0.17, 0.7925], ["Ta", 0.3802, 0.6594, 0.4508], ["O", 0.2632, 0.3212, 0.4072], ["In", 0.1734, 0.312, 0.7347], ["O", 0.596, 0.3733, 0.4257], ["O", 0.7813, 0.0428, 0.5177], ["Ta", 0.053, 0.5615, 0.482], ["O", 0.1613, 0.9445, 0.4903], ["Ta", 0.7953, 0.8372, 0.3699], ["O", 0.8205, 0.9452, 0.4285], ["Ta", 0.9174, 0.1199, 0.8361], ["O", 0.416, 0.6994, 0.8567], ["O", 0.3251, 0.6185, 0.5915], ["O", 0.6768, 0.6218, 0.5434], ["O", 0.6914, 0.1622, 0.4159], ["O", 0.8204, 0.4845, 0.3245], ["In", 0.6268, 0.4005, 0.7346], ["O", 0.4391, 0.8213, 0.2935], ["O", 0.0917, 0.7695, 0.3232], ["O", 0.099, 0.5715, 0.8309], ["Ta", 0.3667, 0.3805, 0.2672], ["O", 0.889, 0.4959, 0.4296], ["O", 0.2145, 0.1683, 0.6851], ["In", 0.2284, 0.177, 0.4646], ["O", 0.5604, 0.7974, 0.6563], ["O", 0.0049, 0.2567, 0.58], ["O", 0.2688, 0.1425, 0.2802], ["O", 0.9921, 0.8274, 0.8144], ["O", 0.8514, 0.2445, 0.8322], ["In", 0.2731, 0.7354, 0.3409], ["O", 0.6583, 0.2709, 0.5192], ["O", 0.5212, 0.9503, 0.7861], ["O", 0.4973, 0.1958, 0.7588], ["O", 0.4265, 0.0182, 0.4799], ["O", 0.1982, 0.4076, 0.8936], ["O", 0.2702, 0.4535, 0.6713], ["O", 0.5433, 0.9909, 0.5818], ["O", 0.3636, 0.5888, 0.3793], ["Ta", 0.5741, 0.7622, 0.2828], ["O", 0.7891, 0.5312, 0.7836], ["In", 0.6246, 0.3603, 0.2999], ["O", 0.5956, 0.1566, 0.3047], ["O", 0.0818, 0.5043, 0.5483], ["O", 0.6737, 0.9104, 0.339], ["O", 0.5113, 0.7729, 0.5038], ["In", 0.4901, 0.4795, 0.4014], ["Ta", 0.1674, 0.446, 0.6048], ["O", 0.014, 0.3847, 0.7423], ["In", 0.8808, 0.1505, 0.4489], ["O", 0.4072, 0.5084, 0.4755], ["O", 0.6115, 0.6875, 0.7559], ["O", 0.7494, 0.2961, 0.7293], ["Ta", 0.3579, 0.3035, 0.6454], ["O", 0.5159, 0.3653, 0.2381], ["O", 0.2328, 0.3074, 0.213], ["In", 0.5604, 0.0055, 0.3625], ["O", 0.3915, 0.253, 0.5145], ["In", 0.4516, 0.1186, 0.5504], ["O", 0.8178, 0.9853, 0.6156], ["In", 0.71, 0.7942, 0.4913], ["In", 0.4638, 0.4555, 0.5411], ["In", 0.165, 0.9903, 0.3347], ["O", 0.7602, 0.204, 0.6287], ["Ta", 0.7482, 0.598, 0.6096], ["In", 0.496, 0.6052, 0.6873], ["In", 0.0035, 0.0039, 0.6615], ["O", 0.9989, 0.189, 0.6837], ["O", 0.9747, 0.8941, 0.723], ["O", 0.0148, 0.4365, 0.6445], ["Ta", 0.9588, 0.6174, 0.3653], ["O", 0.4932, 0.0059, 0.6787], ["O", 0.2221, 0.0438, 0.4087], ["O", 0.9594, 0.9533, 0.3358], ["O", 0.9842, 0.259, 0.3867], ["O", 0.4683, 0.3884, 0.3317], ["O", 0.4492, 0.3981, 0.7093], ["O", 0.2125, 0.3664, 0.3101], ["O", 0.2486, 0.8957, 0.5749], ["O", 0.5275, 0.504, 0.6196], ["O", 0.9948, 0.675, 0.5192], ["O", 0.6847, 0.8656, 0.2279], ["O", 0.2891, 0.4757, 0.785], ["O", 0.9985, 0.1311, 0.9013], ["In", 0.3772, 0.803, 0.5572], ["Ta", 0.2784, 0.9125, 0.4374], ["Ta", 0.2477, 0.5394, 0.8419], ["O", 0.0536, 0.1681, 0.4933], ["O", 0.3421, 0.9556, 0.362], ["In", 0.819, 0.7205, 0.7512], ["O", 0.6196, 0.6931, 0.4214], ["O", 0.674, 0.6926, 0.3182], ["O", 0.8681, 0.7132, 0.3875], ["O", 0.0994, 0.5393, 0.3505], ["Ta", 0.9418, 0.0714, 0.5528], ["Ta", 0.0675, 0.8566, 0.5509], ["H", 0.1365, 0.2802, 0.2197], ["H", 0.7795, 0.8869, 0.2212], ["H", 0.528, 0.1015, 0.2791], ["H", 0.2293, 0.1079, 0.2474], ["H", 0.9669, 0.0457, 0.9201], ["H", 0.1416, 0.3064, 0.8989], ["H", 0.0445, 0.781, 0.8227], ["H", 0.0474, 0.8993, 0.7892]]}, "definitions": "The barrier for holes is the channel's valence edge less the insulator's, and that for electrons is the insulator's conduction edge less the channel's. By our own rule, the glass's valence edge passes over one filled level for every 20 anions, which in oxides usually puts it 0.2 to 0.7 eV under the highest, and with nitrogen can put it further. Its conduction edge passes over up to as many empty levels that are spread over fewer than ten atoms.", "run_times": ["r²SCAN and HSE06 on the channel in our DFT code, 2 runs (3 to 12 atoms): 8 to 30 s each on 16 vCPUs (AMD EPYC, Intel Xeon).", "melt, quench and vibrations of the glass with PET-MAD, 6 runs (108 atoms): 1,815 to 2,124 s each on 4 vCPUs (AMD EPYC).", "r²SCAN relaxation of the glass in our DFT code, 6 runs (108 atoms): 241 to 476 s each on 16 vCPUs (AMD EPYC).", "levels of the glass in our DFT code, once with HSE06 and twice with dielectric-dependent PBE0, 6 runs (108 atoms): 308 to 527 s each on 16 vCPUs (AMD EPYC, Intel Xeon).", "melt and quench of the film with PET-MAD, 16 runs (126 atoms): 1,960 to 2,379 s each on 4 vCPUs (AMD EPYC).", "relaxation of the sheet on the film with PET-MAD and D3, 16 runs (162 atoms): 306 to 633 s each on 4 vCPUs (AMD EPYC, Intel Xeon).", "r²SCAN+rVV10 relaxation of the stack in our DFT code, 16 runs (162 atoms): 56 to 187 s each on 16 vCPUs (AMD EPYC, Intel Xeon)."]}